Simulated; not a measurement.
{"formula": "Cs6PbBr8", "space_group": "R-3", "property": "electric field gradients and quadrupole couplings", "method": {"name": "r²SCAN+rVV10", "program": "dft", "known_error": "In our tests on 74 crystals, 83 quadrupole couplings of various elements lay typically 10% from the measured ones, and within 25% four times in five, though small ones can be far off."}, "notes": ["The gradients are for atoms at rest. Vzz is the tensor's principal value of largest size. A coupling is the size of eQVzz/h, for the isotope's tabulated quadrupole moment Q (Stone, IAEA, INDC(NDS)-0833, 2021). A site's number counts its element's sites in the structure's order.", "Spin–orbit coupling is left out, which can move the gradients at and beside Pb. In our tests it moved some heavy elements' by next to nothing, and Bi's in Bi₂Se₃ by over half.", "We haven't compared a gradient at Pb with measurement, so the known error doesn't cover it.", "The remaining notes are on the crystal's structure and ground state.", "Without spin–orbit coupling, the gap in r²SCAN+rVV10 of a halide of Tl or Pb is typically about 10% too narrow.", "With spin–orbit coupling a gap in r²SCAN+rVV10 is usually too narrow, so it needn't be nearer the real one than the gap without."], "values": {"sites": {"Cs": {"Vzz_1e21_V_per_m2": 3.07, "asymmetry": 0.63, "isotope": "133Cs", "quadrupole_coupling_size_MHz": 0.255, "highest_NQR_line_MHz": 0.052}, "Pb": {"Vzz_1e21_V_per_m2": 2.21, "asymmetry": 0.0}, "Br1": {"Vzz_1e21_V_per_m2": 1.47, "asymmetry": 0.0, "Vzz_axis": "along c", "isotope": "79Br", "quadrupole_coupling_size_MHz": 11.0, "highest_NQR_line_MHz": 5.48}, "Br2": {"Vzz_1e21_V_per_m2": 11.4, "asymmetry": 0.15, "Vzz_axis": "towards a neighbouring Pb", "isotope": "79Br", "quadrupole_coupling_size_MHz": 85.4, "highest_NQR_line_MHz": 42.8}}}, "structure": {"cell": {"a": 10.367, "c": 20.815}, "sites": [["Cs", "18f", 0.0168, 0.407, 0.9187], ["Pb", "3a", 0, 0, 0], ["Br", "6c", 0, 0, 0.3442], ["Br", "18f", 0.0081, 0.2468, 0.082]], "relaxed_in": "r²SCAN+rVV10", "starting_structure": "a calculated one from the Alexandria database"}, "ground_state": {"method": "r²SCAN+rVV10", "program": "dft", "energy_above_hull_meV_per_atom": 31, "magnetic_order": "none"}, "notes_on_the_results": {"notes": ["By Löwdin's projections, Br1's p orbital along the axis of Vzz holds 1.83 electrons, and the two across it 1.81 each on average; Br2's p orbital along the axis of Vzz holds 1.73 electrons, and the two across it 1.84 each on average. These counts move charge from anions to cations, so they compare only between sites with like neighbours, and to about 0.03 electron. In our tests an imbalance of under 0.2 electron followed the gradient poorly."]}, "run_times": {"this_property": ["r²SCAN+rVV10 single point with electric field gradients (15 atoms, 4×4×4 k-mesh): 18 s on 16 vCPUs (Intel Xeon).", "r²SCAN+rVV10 single point (15 atoms, 4×4×4 k-mesh): 8 s on 16 vCPUs (AMD EPYC).", "Together these used 6.9 vCPU-minutes."]}}